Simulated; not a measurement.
{"formula": "PrPdHg", "space_group": "P-62m", "property": "plasma frequency and Fermi velocity", "method": {"name": "r²SCAN", "program": "Our DFT code and BoltzTraP2 26.3.1", "known_error": "In our tests on 28 metals, its plasma frequencies missed the measured ones by 13% in the median and were mostly too high, most of all in the magnets Fe and FeSn, at 1.7 and 2.6 times the measured."}, "notes": ["BoltzTraP2 interpolated the bands from 228 irreducible k-points. The sums over the Fermi surface are at 300 K, without spin–orbit coupling. The plasma frequency is Drude's, unscreened. All electrons are taken to have one mean free path λ, which isn't calculated. Correlations that make electrons heavier are left out.", "The remaining notes are on the crystal's structure and ground state.", "Pr is calculated as trivalent, with its 4f electrons held in the core, so their moment and levels are left out. Its PAW file is pslibrary's, regenerated with an added f projector that was set by agreement with VASP.", "The ground state's values with spin–orbit coupling are our DFT code's without it, plus the changes that VASP finds in r²SCAN, since our DFT code can't add it with our PAW files that hold 4f electrons in the core."], "values": {"plasma_frequency_eV": 3.45, "rms_fermi_velocity_1e5_m_per_s": 3.98, "resistivity_times_mean_free_path_1e-16_ohm_m2": 17.8, "lowest_plasma_frequency_eV": 2.9, "highest_plasma_frequency_eV": 4.35, "resistivity_times_mean_free_path_along_best_axis_1e-16_ohm_m2": 11.8, "resistivity_times_mean_free_path_along_worst_axis_1e-16_ohm_m2": 24.0}, "structure": {"cell": {"a": 7.792, "c": 3.964}, "sites": [["Pr", "3f", 0.3997, 0, 0], ["Pd", "1a", 0, 0, 0], ["Pd", "2d", "1/3", "2/3", 0.5], ["Hg", "3g", 0.7377, 0, 0.5]], "relaxed_in": "r²SCAN", "starting_structure": "a calculated one from the Materials Project"}, "ground_state": {"method": "r²SCAN", "program": "our DFT code", "energy_above_hull_meV_per_atom": 0, "magnetic_order_without_4f_moments": "none"}, "notes_on_the_results": {"notes": ["The plasma frequency is 2.90 eV in the ab plane and 4.35 along c, with a root mean square of 3.45. On their own k-mesh, these sums have 0.67 states per eV and atom at the Fermi level.", "The resistivity times λ is 24.0 × 10⁻¹⁶ Ω m² in the ab plane and 11.8 along c, with a harmonic mean of 17.8."]}, "run_times": {"this_property": ["Our DFT code, r²SCAN single point with band energies (9 atoms, 250 k-points, bands at 49 k-points): 38 s on 4 vCPUs (AMD EPYC).", "Our DFT code, r²SCAN single point with band energies, 4 runs (9 atoms, 250 k-points): from 16 s (bands at 108 k-points) to 34 s (bands at 320 k-points) on 16 vCPUs (AMD EPYC), summing to 97 s.", "BoltzTraP2, band interpolation and Boltzmann transport, 3 runs (9 atoms, 7 bands): from 4 s (49 irreducible k-points) to 5 s (228 irreducible k-points) on 4 vCPUs (AMD EPYC), summing to 13 s.", "Together these used 29 vCPU-minutes."]}}